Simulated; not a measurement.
{"series": "Core levels after a step on Si(100)-(2×1), with one H on each dimer atom: a precursor of Zr binds at Si–H and loses NMe₂ as HNMe₂", "what_changes": "the rest of the precursor", "about": "These values are gathered from the members' own records, and the series may have further members that aren't given here. A pair of members is compared in the methods that have both. The methods disagree on it if two put it in opposite orders, each by more than any stated margin, and it's otherwise too close to tell if one is within that margin. Signs are counted likewise. A percentage is null where the mean size is within the margin. Agreement between methods doesn't show that they're right.", "quantities": [{"quantity": "Zr 3d5/2 binding energy from the clean face's vacuum level, in eV", "methods_and_checks": ["Plane-wave PAW DFT in VASP 6.6.1, as the difference of total energies with and without a core hole, corrected on a surface for the hole's periodic images. Each functional takes the same structure, which r²SCAN+rVV10 in our DFT code relaxed, mostly from a learned potential's proposal. Each element's binding energies are tied to one measured line, so the functionals' agreement on their size shows little, and it's their changes between members that test them. The runs have a frozen core, and on our test molecules r²SCAN's 2p shifts of Al, Si, P and S were on average 6 to 7% larger than all-electron PySCF's, by up to 0.6 eV, and some metals' were off by as large a share or more. A small shift whose initial- and final-state parts nearly cancel can be off by a larger one. A member with unlike atoms of an element gives the sort that its note names. Unless the quantity names an element, that atom can be of another element from one member to the next, as the one that binds comes first. Outside metals each face has its own zero, its vacuum level, so a change of binding energy between faces includes that of their potentials, and spectra wouldn't show it as it stands. Members can differ in their site and coverage, and their own records have the known errors."], "members": [{"member": "Zr(NMe₂)₄", "note": "3d5/2 of Zr in C6H18N3Zr, bonded to 3 N, and to Si of the surface; its sort is unchecked against measurements", "r²SCAN": 185.1, "HSE06": 185.04, "PBEsol": 184.84}, {"member": "ZrCp(NMe₂)₃", "note": "3d5/2 of Zr in C9H17N2Zr, bonded to 2 N and 5 C, and to Si of the surface; its sort is unchecked against measurements", "r²SCAN": 185.25, "HSE06": 185.13, "PBEsol": 185.0}], "agreement": {"margin": 0.1, "all methods": {"on_each_member's_sign": {"agree": 2, "disagree": 0}, "on_each_pair's_order": {"agree": 0, "disagree": 0, "too_close_to_tell": 1}}, "HSE06 against r²SCAN": {"on_each_member's_sign": {"agree": 2, "disagree": 0}, "on_each_pair's_order": {"agree": 0, "disagree": 0, "too_close_to_tell": 1}, "mean_difference": -0.09, "mean_absolute_difference_as_percent_of_the_mean_size": 0.0, "mean_absolute_difference_in_changes_between_members_as_percent_of_their_mean_size": 40.0}, "PBEsol against r²SCAN": {"on_each_member's_sign": {"agree": 2, "disagree": 0}, "on_each_pair's_order": {"agree": 1, "disagree": 0}, "mean_difference": -0.255, "mean_absolute_difference_as_percent_of_the_mean_size": 0.1, "mean_absolute_difference_in_changes_between_members_as_percent_of_their_mean_size": 6.7}}}, {"quantity": "N 1s binding energy from the clean face's vacuum level, in eV", "methods_and_checks": ["Plane-wave PAW DFT in VASP 6.6.1, as the difference of total energies with and without a core hole, corrected on a surface for the hole's periodic images. Each functional takes the same structure, which r²SCAN+rVV10 in our DFT code relaxed, mostly from a learned potential's proposal. Each element's binding energies are tied to one measured line, so the functionals' agreement on their size shows little, and it's their changes between members that test them. The runs have a frozen core, and on our test molecules r²SCAN's 2p shifts of Al, Si, P and S were on average 6 to 7% larger than all-electron PySCF's, by up to 0.6 eV, and some metals' were off by as large a share or more. A small shift whose initial- and final-state parts nearly cancel can be off by a larger one. A member with unlike atoms of an element gives the sort that its note names. Unless the quantity names an element, that atom can be of another element from one member to the next, as the one that binds comes first. Outside metals each face has its own zero, its vacuum level, so a change of binding energy between faces includes that of their potentials, and spectra wouldn't show it as it stands. Members can differ in their site and coverage, and their own records have the known errors."], "members": [{"member": "Zr(NMe₂)₄", "note": "1s of N in C6H18N3Zr, bonded to 2 C and Zr; its sort is unchecked against measurements", "r²SCAN": 402.95, "HSE06": 402.97, "PBEsol": 403.12}, {"member": "ZrCp(NMe₂)₃", "note": "1s of N in C9H17N2Zr, bonded to 2 C and Zr; its sort is unchecked against measurements", "r²SCAN": 402.74, "HSE06": 402.74, "PBEsol": 402.92}], "agreement": {"margin": 0.1, "all methods": {"on_each_member's_sign": {"agree": 2, "disagree": 0}, "on_each_pair's_order": {"agree": 1, "disagree": 0}}, "HSE06 against r²SCAN": {"on_each_member's_sign": {"agree": 2, "disagree": 0}, "on_each_pair's_order": {"agree": 1, "disagree": 0}, "mean_difference": 0.01, "mean_absolute_difference_as_percent_of_the_mean_size": 0.0, "mean_absolute_difference_in_changes_between_members_as_percent_of_their_mean_size": 9.5}, "PBEsol against r²SCAN": {"on_each_member's_sign": {"agree": 2, "disagree": 0}, "on_each_pair's_order": {"agree": 1, "disagree": 0}, "mean_difference": 0.175, "mean_absolute_difference_as_percent_of_the_mean_size": 0.0, "mean_absolute_difference_in_changes_between_members_as_percent_of_their_mean_size": 4.8}}}, {"quantity": "C 1s binding energy from the clean face's vacuum level, in eV", "methods_and_checks": ["Plane-wave PAW DFT in VASP 6.6.1, as the difference of total energies with and without a core hole, corrected on a surface for the hole's periodic images. Each functional takes the same structure, which r²SCAN+rVV10 in our DFT code relaxed, mostly from a learned potential's proposal. Each element's binding energies are tied to one measured line, so the functionals' agreement on their size shows little, and it's their changes between members that test them. The runs have a frozen core, and on our test molecules r²SCAN's 2p shifts of Al, Si, P and S were on average 6 to 7% larger than all-electron PySCF's, by up to 0.6 eV, and some metals' were off by as large a share or more. A small shift whose initial- and final-state parts nearly cancel can be off by a larger one. A member with unlike atoms of an element gives the sort that its note names. Unless the quantity names an element, that atom can be of another element from one member to the next, as the one that binds comes first. Outside metals each face has its own zero, its vacuum level, so a change of binding energy between faces includes that of their potentials, and spectra wouldn't show it as it stands. Members can differ in their site and coverage, and their own records have the known errors."], "members": [{"member": "Zr(NMe₂)₄", "note": "1s of C in C6H18N3Zr, bonded to 3 H and N; its sort is unchecked against measurements", "r²SCAN": 290.96, "HSE06": 290.97, "PBEsol": 290.93}, {"member": "ZrCp(NMe₂)₃", "note": "1s of C in C9H17N2Zr, bonded to 3 H and N; its sort is unchecked against measurements", "r²SCAN": 290.56, "HSE06": 290.56, "PBEsol": 290.52}], "agreement": {"margin": 0.1, "all methods": {"on_each_member's_sign": {"agree": 2, "disagree": 0}, "on_each_pair's_order": {"agree": 1, "disagree": 0}}, "HSE06 against r²SCAN": {"on_each_member's_sign": {"agree": 2, "disagree": 0}, "on_each_pair's_order": {"agree": 1, "disagree": 0}, "mean_difference": 0.005, "mean_absolute_difference_as_percent_of_the_mean_size": 0.0, "mean_absolute_difference_in_changes_between_members_as_percent_of_their_mean_size": 2.5}, "PBEsol against r²SCAN": {"on_each_member's_sign": {"agree": 2, "disagree": 0}, "on_each_pair's_order": {"agree": 1, "disagree": 0}, "mean_difference": -0.035, "mean_absolute_difference_as_percent_of_the_mean_size": 0.0, "mean_absolute_difference_in_changes_between_members_as_percent_of_their_mean_size": 2.5}}}, {"quantity": "shift from the substrate's own line, of a surface atom that the species has changed, in eV", "methods_and_checks": ["Plane-wave PAW DFT in VASP 6.6.1, as the difference of total energies with and without a core hole, corrected on a surface for the hole's periodic images. Each functional takes the same structure, which r²SCAN+rVV10 in our DFT code relaxed, mostly from a learned potential's proposal. Each element's binding energies are tied to one measured line, so the functionals' agreement on their size shows little, and it's their changes between members that test them. The runs have a frozen core, and on our test molecules r²SCAN's 2p shifts of Al, Si, P and S were on average 6 to 7% larger than all-electron PySCF's, by up to 0.6 eV, and some metals' were off by as large a share or more. A small shift whose initial- and final-state parts nearly cancel can be off by a larger one. A member with unlike atoms of an element gives the sort that its note names. Unless the quantity names an element, that atom can be of another element from one member to the next, as the one that binds comes first. Outside metals each face has its own zero, its vacuum level, so a change of binding energy between faces includes that of their potentials, and spectra wouldn't show it as it stands. Members can differ in their site and coverage, and their own records have the known errors."], "members": [{"member": "Zr(NMe₂)₄", "note": "2p3/2 of surface Si bonded to 3 Si, and to Zr of the species; its sort is unchecked against measurements", "r²SCAN": -0.4, "HSE06": -0.36, "PBEsol": -0.34}, {"member": "ZrCp(NMe₂)₃", "note": "2p3/2 of surface Si bonded to 3 Si, and to Zr of the species; its sort is unchecked against measurements", "r²SCAN": -0.36, "HSE06": -0.32, "PBEsol": -0.29}], "agreement": {"margin": 0.1, "all methods": {"on_each_member's_sign": {"agree": 2, "disagree": 0}, "on_each_pair's_order": {"agree": 0, "disagree": 0, "too_close_to_tell": 1}}, "HSE06 against r²SCAN": {"on_each_member's_sign": {"agree": 2, "disagree": 0}, "on_each_pair's_order": {"agree": 0, "disagree": 0, "too_close_to_tell": 1}, "mean_difference": 0.04, "mean_absolute_difference_as_percent_of_the_mean_size": 10.5, "mean_absolute_difference_in_changes_between_members_as_percent_of_their_mean_size": null}, "PBEsol against r²SCAN": {"on_each_member's_sign": {"agree": 2, "disagree": 0}, "on_each_pair's_order": {"agree": 0, "disagree": 0, "too_close_to_tell": 1}, "mean_difference": 0.065, "mean_absolute_difference_as_percent_of_the_mean_size": 17.1, "mean_absolute_difference_in_changes_between_members_as_percent_of_their_mean_size": null}}}]}